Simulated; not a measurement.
{"reaction": "SbH2(tBu) → SbH + isobutane", "what": "Reductive elimination of H–tBu from (tert-butyl)dihydridoantimony, in the gas", "ligands": {"tBu": "tert-butyl"}, "about": "Each species is calculated as one uncharged molecule in vacuum, in its lowest form found, whatever its form in a real solid, liquid or vapour. Molecules are chosen to fill series, and some have never been made.", "series": ["Reductive elimination of H–tBu from MH2(tBu), in the gas", "Reductive elimination of H–X from SbH2X, in the gas"], "method": {"program": "The DFT code, in Gaussian basis sets, with all electrons and scalar relativity (X2C).", "structures": "Shapes, conformers and spins were searched with the learned potential OrbMol-v2. The lowest few of each spin were then relaxed in PBE0-D3(BJ), which also gave the harmonic vibrations. That used x2c-TZVPPall on C and H, and the energies' basis on other atoms.", "energies": "Single points on those structures, each with a search for lower electronic states, in x2c-TZVPPall (quadruple zeta from K on) with added diffuse functions, and with no counterpoise correction. Open shells are unrestricted, and so is a singlet where that lowers it. Each species has the spin that is lowest in ωB97M-V, which is the main method. ωB97M(2) is a double hybrid.", "CCSD(T)": "On restricted Hartree–Fock orbitals, in x2c-TZVPPall, plus MP2's change on going to x2c-QZVPPall with added diffuse functions. Hf to Hg instead have cc-pwCVTZ-PP and cc-pwCVQZ-PP, with core potentials. The valence is correlated, with any shells just under it, and the rest is frozen. It isn't extrapolated to a complete basis.", "thermal_terms": "An ideal gas at 1 bar, of rigid rotors with PBE0-D3(BJ)'s unscaled harmonic vibrations. The entropy of modes under about 100 cm⁻¹ is damped by Grimme's formula. Only one conformer counts, so entropies and free energies of floppy molecules are rough. All the methods share these terms, and the spin–orbit shift.", "charges_and_bond_orders": "Intrinsic charges and spin populations come from the DFT code's own form of intrinsic atomic orbitals, and bond orders are Wiberg–Mayer indices in similar orbitals.", "spin_orbit_coupling": "Its shift is that of self-consistent two-component PBE0, in a triple-zeta basis with spin–orbit core potentials on heavy atoms. A light degenerate radical has its first-order lowering instead, and a free F, Cl or Br atom has its hydride's shift plus that lowering (an atom's from the DFT code's built-in PBE atom)."}, "check_against_measurements": "This reaction counts as unchecked, as the check had too few cases like it. On 16 measured enthalpies of reductive elimination (of H2, CH4, SiH4 or a halogen, mostly from groups 13 and 14), ωB97M-V is off by a mean of 11 kJ/mol (3.7%), and passes the marks that were set beforehand.", "check_of_the_search": "Of 139 random reactions that were searched again, with 2.5 times the effort and other random starts, 0 of 263 species and 2 of 32 saddles came out over 4 kJ/mol lower. The largest fall in a barrier was 41 kJ/mol (13%). The reaction enthalpies moved by a mean of 0.1 kJ/mol (0.04%). That leaves out 1 whose repeat hadn't ended.", "products_less_reactants": {"enthalpy_at_298_K_kJ_per_mol": {"ωB97M-V": 61.3, "PBE0-D3(BJ)": 65.7, "r²SCAN-D4": 59.3, "ωB97M(2)": 68.1, "CCSD(T)": 64.5}, "agreement": "The 5 values agree on its sign. They span 9 kJ/mol, or 14% of ωB97M-V's.", "its_parts_kJ_per_mol": {"ωB97M-V electronic energy": 58.3, "spin–orbit shift": -4.1, "PBE0-D3(BJ) zero-point energy": 3.7, "heating to 298 K": 3.3}, "PBE0-D3(BJ)_entropy_at_298_K_J_per_mol_K": 138, "ωB97M-V_Gibbs_energy_at_1_bar_kJ_per_mol": {"298 K": 20, "500 K": -8, "700 K": -34}, "D3(BJ)_dispersion's_part_of_PBE0's_value_kJ_per_mol": 14.4}, "barrier": {"path": "One step, in the reactant's spin, in which a hydrogen moves from the centre to the ligand, which leaves. No other mechanism was searched, and one may be faster. No saddle in the product's spin was searched, nor the crossing to it, so the real rate may be higher or lower by powers of ten.", "search": "It's the lowest found in 16 tries with the learned potential OrbMol-v2, refined in PBE0-D3(BJ). Only the potential's own saddle, which lies close by, was followed downhill to both sides.", "check_against_measurements": "This reaction counts as unchecked, as the check had too few cases like it. A check on 9 measured activation energies (of β-hydride elimination from alkyls of B, Al and Ga, and of the decay of SiH4, Si2H6 and GeH4) missed its marks, as only 5 gave a saddle in PBE0. With ωB97M-V added for such saddles, 9 of the same cases give one, and ωB97M-V is off by a mean of 10 kJ/mol (6.3%), and most on Si2H6, whose saddle lies under its products. Its changes between like molecules are 83% off, and too few are clear for a verdict.", "notes": ["The saddle is a singlet, and leads to products of that spin or to their complex. Reaching the triplet product needs a change of spin, and a saddle in that spin may lie lower."], "from_the_separate_reactants_to_the_saddle_without_tunnelling": {"enthalpy_at_298_K_kJ_per_mol": {"ωB97M-V": 180.2, "PBE0-D3(BJ)": 172.2, "r²SCAN-D4": 167.6, "ωB97M(2)": 178.8, "CCSD(T)": 175.4}, "agreement": "The 5 values agree on its sign. They span 13 kJ/mol, or 7% of ωB97M-V's.", "its_parts_kJ_per_mol": {"ωB97M-V electronic energy": 185.2, "spin–orbit shift": -1.3, "PBE0-D3(BJ) zero-point energy": -3.4, "heating to 298 K": -0.4}, "PBE0-D3(BJ)_entropy_at_298_K_J_per_mol_K": 5, "ωB97M-V_Gibbs_energy_at_1_bar_kJ_per_mol": {"298 K": 179, "500 K": 178, "700 K": 177}, "D3(BJ)_dispersion's_part_of_PBE0's_value_kJ_per_mol": 0.4}, "saddle_in_PBE0-D3(BJ)": {"imaginary_wavenumber_cm⁻¹": 1096, "breaking": [{"bond": "Sb–H", "length_Å": 1.74, "order": 0.66}, {"bond": "Sb–C", "length_Å": 2.538, "order": 0.61}], "forming": [{"bond": "C–H", "length_Å": 1.506, "order": 0.3}], "moving_hydrogen's_intrinsic_charge_e": 0.07, "centre's_intrinsic_charge_e": 0.01, "atoms_Å": "Sb 0.000 0.000 0.000; H 0.029 -1.429 -0.992; H -1.389 0.478 -0.883; C 2.386 -1.198 -1.675; C 0.950 -1.032 -2.115; C 0.737 0.095 -3.101; C 0.414 -2.336 -2.706; H 2.836 -0.246 -1.398; H 2.968 -1.632 -2.497; H 2.471 -1.881 -0.826; H 1.194 1.022 -2.760; H 1.189 -0.189 -4.063; H -0.322 0.280 -3.282; H 0.968 -2.545 -3.628; H -0.645 -2.259 -2.957; H 0.550 -3.183 -2.031"}}, "rates": {"method": "Transition-state theory for this one path, with no tunnelling or recrossing. It's capped where the step or its reverse would outrun the collisions of hard spheres 5 Å across. No saddle in the product's spin was searched, nor the crossing to it, so the real rate may be higher or lower by powers of ten. It's the forward rate alone, in the high-pressure limit, so a small molecule at a reactor's pressure can be far slower, and a surface far faster. The rates aren't checked against measurements, and an error of 10 kJ/mol changes one 8-fold at 300 °C. The methods share their entropies, whose error can be tenfold too, and isn't in the spread.", "200 °C": {"log10_of_the_rate_per_s": {"ωB97M-V": -6.6, "PBE0-D3(BJ)": -5.8, "r²SCAN-D4": -5.2, "ωB97M(2)": -6.5, "CCSD(T)": -6.1}, "spread_across_methods_in_powers_of_ten": 1.4, "in_ωB97M-V": {"set_by": "the saddle", "ΔH_kJ_per_mol": 179, "log10_of_the_prefactor_of_exp(−ΔH/RT)_per_s": 13.2}}, "300 °C": {"log10_of_the_rate_per_s": {"ωB97M-V": -3.1, "PBE0-D3(BJ)": -2.4, "r²SCAN-D4": -2.0, "ωB97M(2)": -3.0, "CCSD(T)": -2.7}, "spread_across_methods_in_powers_of_ten": 1.1, "in_ωB97M-V": {"set_by": "the saddle", "ΔH_kJ_per_mol": 179, "log10_of_the_prefactor_of_exp(−ΔH/RT)_per_s": 13.2}}, "400 °C": {"log10_of_the_rate_per_s": {"ωB97M-V": -0.6, "PBE0-D3(BJ)": 0.0, "r²SCAN-D4": 0.4, "ωB97M(2)": -0.5, "CCSD(T)": -0.3}, "spread_across_methods_in_powers_of_ten": 1.0, "in_ωB97M-V": {"set_by": "the saddle", "ΔH_kJ_per_mol": 178, "log10_of_the_prefactor_of_exp(−ΔH/RT)_per_s": 13.2}}}, "species": [{"species": "SbH2(tBu)", "name": "(tert-butyl)dihydridoantimony", "formula": "C4H11Sb", "spin": "singlet", "starts_relaxed": {"by the learned potential": 24, "by DFT, until clearly higher": 1}, "in_PBE0-D3(BJ)": {"bonds_to_the_centre": [{"ligand": "H", "count": 2, "distances_Å": {"Sb–H": 1.713}, "bond_order": 0.97, "relaxed_force_constant_N_per_m": 222, "ligand's_intrinsic_charge_e": -0.11}, {"ligand": "tBu", "count": 1, "distances_Å": {"Sb–C": 2.198}, "bond_order": 0.9, "relaxed_force_constant_N_per_m": 174, "ligand's_intrinsic_charge_e": -0.16}], "angles_degrees": {"C–Sb–H": [94], "H–Sb–H": [92]}, "centre's_charge_e": {"intrinsic": 0.37, "Bader": 0.95}, "dipole_moment_D": 1.01, "highest_filled_level_eV": -6.71, "orbital_gap_eV": 6.21, "zero_point_energy_kJ_per_mol": 353.2, "entropy_at_298_K_J_per_mol_K": 367, "strongest_harmonic_infrared_bands_[cm⁻¹,km/mol]": [[611, 50], [1944, 326], [3011, 64], [3018, 80], [3090, 62]], "atoms_Å": "Sb 0.000 0.000 0.000; H -0.115 -1.550 0.720; H -1.549 -0.165 -0.712; C 2.492 -1.043 -1.361; C 1.060 -0.740 -1.777; C 1.038 0.371 -2.817; C 0.394 -1.990 -2.326; H 2.999 -0.161 -0.963; H 3.066 -1.388 -2.229; H 2.538 -1.831 -0.605; H 1.513 1.284 -2.451; H 1.584 0.052 -3.713; H 0.019 0.619 -3.125; H 0.938 -2.343 -3.212; H -0.639 -1.801 -2.624; H 0.389 -2.801 -1.595"}}, {"species": "SbH", "name": "antimony monohydride", "formula": "HSb", "spin": "triplet", "⟨S²⟩_in_ωB97M-V": 2.005, "spins_tried": ["singlet", "triplet"], "starts_relaxed": {"by the learned potential": 18, "by DFT, until clearly higher": 2}, "in_PBE0-D3(BJ)": {"bonds_to_the_centre": [{"ligand": "H", "count": 1, "distances_Å": {"Sb–H": 1.716}, "bond_order": 0.99, "relaxed_force_constant_N_per_m": 221, "ligand's_intrinsic_charge_e": -0.08}], "centre's_charge_e": {"intrinsic": 0.08, "Bader": 0.33}, "centre's_intrinsic_spin_population": 2.05, "dipole_moment_D": 0.19, "highest_filled_level_eV": -6.46, "orbital_gap_eV": 3.59, "zero_point_energy_kJ_per_mol": 11.6, "entropy_at_298_K_J_per_mol_K": 212, "strongest_harmonic_infrared_bands_[cm⁻¹,km/mol]": [[1936, 176]], "atoms_Å": "Sb 0.000 0.000 0.000; H -1.532 -0.690 0.351"}}, {"species": "isobutane", "name": "isobutane", "formula": "C4H10", "smiles": "CC(C)C", "spin": "singlet"}], "run_times": ["search over shapes, conformers and spins, with the learned potential OrbMol-v2, 3 runs (2 to 16 atoms): 10 to 63 s each on 4 vCPUs (AMD EPYC).", "PBE0-D3(BJ) relaxations and vibrations, in the DFT code (16 atoms): 110 s on 8 vCPUs (AMD EPYC).", "single points in four functionals, with PBE0's charges and bond orders, in the DFT code, 2 runs (16 atoms): 86 to 159 s each on 8 vCPUs (AMD EPYC).", "PBE0-D3(BJ) relaxations and vibrations, in the DFT code, 2 runs (2 to 14 atoms): 30 to 44 s each on 4 vCPUs (AMD EPYC).", "single points in four functionals, with PBE0's charges and bond orders, in the DFT code, 2 runs (2 to 14 atoms): 19 to 52 s each on 4 vCPUs (AMD EPYC).", "PBE0 single points without and with spin–orbit coupling, in the DFT code, 4 runs (2 to 16 atoms): 6 to 19 s each on 4 vCPUs (AMD EPYC).", "CCSD(T) in a triple-zeta basis, and MP2 in a quadruple-zeta one, in the DFT code, 3 runs (14 to 16 atoms): 26 to 107 s each on 16 vCPUs (AMD EPYC).", "CCSD(T) in a triple-zeta basis, and MP2 in a quadruple-zeta one, in the DFT code (2 atoms): 8 s on 4 vCPUs (AMD EPYC).", "search for the saddle point, with the learned potential OrbMol-v2 (16 atoms): 178 s on 4 vCPUs (AMD EPYC).", "PBE0-D3(BJ) saddle search and vibrations, in the DFT code (16 atoms): 101 s on 8 vCPUs (AMD EPYC)."]}